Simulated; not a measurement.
{"formula": "Ca4GdO(BO3)3", "space_group": "Cm", "property": "the electronic and static permittivities, Born charges and optical vibrations at Γ", "method": {"name": "the dielectric response, starting from the crystal as relaxed in HSEsol", "program": "our DFT code", "run_in": "HSEsol", "as_run": ["Our DFT code calculated the response to a field and the vibrations at Γ by perturbation theory in HSEsol, for the relaxed crystal, in its magnetic order. The force constants come from a coarser k-mesh than usual, on which soft polar vibrations come out too soft."], "by_quantity": ["birefringence: HSEsol, of the electrons alone, at long wavelengths; in size", "refractive index: HSEsol, of the electrons alone, at long wavelengths"], "in_general": "Perturbation theory gives the electronic permittivity and, except in most magnets, the Born charges. Where it can't take the ground state's functional, another stands in. Harmonic vibrations give the ions' part. Against measurements, r²SCAN's electronic permittivity was typically 5% off (HSE06's 2%), at worst 31% high or 66% low, and the top frequency 3%. Across 120 crystals, r²SCAN's static permittivity was typically 4% off below 20, and 21% above. Our DFT code gives the electrons' response and force constants. A repeat uses VASP. Our own scripts take slopes where runs give only forces or Berry phases, impose symmetry and sum rules, find the modes, and apply Gonze and Lee's formulas."}, "caution": "Some of these results are doubtful; see the notes after them.", "structure": {"cell": {"a": 8.022, "b": 15.877, "c": 3.525, "beta": 101.3}, "sites": [["Ca", "4b", 0, 0.1126, 0], ["Ca", "4b", 0.1231, 0.3176, 0.3308], ["Gd", "2a", 0.3593, 0, 0.6738], ["B", "2a", 0.734, 0, 0.3733], ["B", "4b", 0.3091, 0.1945, 0.7552], ["O", "2a", 0.1856, 0, 0.0933], ["O", "2a", 0.5594, 0, 0.2773], ["O", "4b", 0.1517, 0.1718, 0.5566], ["O", "4b", 0.3201, 0.4252, 0.4212], ["O", "4b", 0.3271, 0.2694, 0.9498], ["O", "4b", 0.4473, 0.1428, 0.7545]], "relaxed_in": "HSEsol", "starting_structure": "a measured one from the Crystallography Open Database"}, "values": {"electronic_permittivity": 2.95, "static_permittivity": 10.2, "refractive_index": 1.718, "birefringence": 0.034, "lowest_optical_vibration_at_Γ_in_cm⁻¹": 38, "highest_vibration_at_Γ_without_the_longitudinal_shift_in_cm⁻¹": 1391, "highest_vibration_at_Γ_with_the_longitudinal_shift_in_cm⁻¹": 1400}, "notes_on_the_results": {"notes": ["Our DFT code calculated the response to a field and the vibrations at Γ by perturbation theory in HSEsol, for the relaxed crystal, in its magnetic order. The force constants come from a coarser k-mesh than usual, on which soft polar vibrations come out too soft.", "Electronic permittivity ε∞, with the ions held: 2.98 along b, and from 2.88 to 3.00 in the plane of a and c, with a mean of 2.95. Well below the gap and above the vibrations, the mean gives a refractive index of 1.718, and the birefringence is 0.034.", "Born charges in e, as means over directions, with their range over an element's sites: Ca +2.37 to +2.41, Gd +3.73, B +1.96 to +2.12, O −2.34 to −1.85.", "Static permittivity, with the ions free and the cell held: 11.7 along b, and from 8.32 to 10.5 in the plane of a and c, with a mean of 10.2. Of the 7.25 that the ions add to the mean, 1.16 comes from the vibration at 131 cm⁻¹ (kinetic energy 52% O and 38% Ca), 0.74 from that at 324 cm⁻¹ (55% O and 37% Ca) and 0.71 from that at 254 cm⁻¹ (73% O, 13% Ca and 11% B). The lowest vibration that adds 0.1 or more is at 96 cm⁻¹ (52% Gd, 27% O and 18% Ca), and adds 0.35. The polar vibrations' mean frequency, weighted by what each adds and taken over inverse squares, is 186 cm⁻¹. That leaves out those under 96 cm⁻¹, which together add only 0.03.", "Optical vibrations at Γ, without the longitudinal shift, run from 38 to 1391 cm⁻¹, and number 51. The lowest one's kinetic energy is 50% O, 28% Ca and 22% Gd, and the highest one's 70% B and 29% O. With the field that a long polar wave brings, the highest frequency in any direction is 1400 cm⁻¹."]}, "run_times": {"this_calculation": ["Our DFT code, HSEsol DFPT Γ-point phonons with their ground state (36 atoms, 12 k-points, spin-polarised): 3.0 h on 32 vCPUs (AMD EPYC).", "Our DFT code, HSEsol single point (36 atoms, 6 k-points, spin-polarised): 5.2 min on 16 vCPUs (AMD EPYC).", "Our DFT code, HSEsol DFPT permittivity and Born charges with their ground state (36 atoms, 6 k-points, spin-polarised): 6.6 min on 32 vCPUs (AMD EPYC).", "Together these used 102 vCPU-hours."]}}